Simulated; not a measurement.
{"film": "amorphous In–Ga–Zn oxide (In:Ga:Zn = 2:1:3)", "defect": "two H in an oxygen vacancy", "method": "Plane-wave PAW DFT in VASP 6.6.1, with the potentials In_d, Ga_d_GW, Zn, O and H, at 450 eV, in a periodic amorphous cell of about 72 metal atoms, made self-consistent at the one k-point (¼, ¼, ¼). Each run begins with a rough one in PBEsol, which in a charged cell gives a BRMIX warning, as it starts from neutral atoms. Every run is a single point at a structure that r²SCAN relaxed in our DFT code, in a cell that a learned potential had quenched. A defect's structure is a minimum from a search about one site. It needn't be the lowest there, nor its charge the stable one. The cell has one defect for about 100 O, and a uniform background cancels any charge. Its O are matched to the perfect film's by the least movement, which also names any vacant site, and a distance from the defect is from the nearest of that site and its H. r²SCAN and LAK are meta-GGAs, and HSE06 is a screened hybrid. A shift is a core electron's binding energy, as XPS sees it, less its element's mean in the perfect cell. An initial-state shift has no hole, and is that of the depth of r²SCAN's 1s level, for the metals too. A shift with the hole comes from the cost in total energy of taking an electron from one atom's O 1s, In 3d, Ga 2p or Zn 2p shell and out of the cell, while the valence electrons relax, without spin, and the atoms and the other core electrons are held. That cost less the 1s level's depth is set against its mean over eight O, or two atoms of that metal, drawn at random from the perfect cell, and the difference is added to the initial-state shift. A defect's cell is aligned with the perfect one on the levels of the half of the atoms that lie furthest from the defect. The atoms described are any hydroxyl's O, the nearest metal to any H on metal and, where electrons are trapped, the nearby metal or pair of metals whose spheres gain most s electrons in r²SCAN. Beside an H, those must also match the metals that hold the electrons in our DFT code. If that leaves no O or no metal, the most changed one is added, which is that within 4 Å whose 1s level the defect moves most, up or down. In, Ga and Zn count as bonded to O within 2.65, 2.35 and 2.5 Å, and to H within 2.45, 2.2 and 2.25, and H to O within 1.3.", "film's_making": "The film is modelled by 7 cubic, periodic and stoichiometric cells of 162 atoms, with no surface and no hydrogen of their own. A learned potential cooled each from a melt, at 10 K/ps from 1,900 to 700 K, at no pressure. 3 more of this film's cells were dropped for beginning to crystallise. r²SCAN relaxed the cells to zero pressure, though a cube keeps a shear stress of about 1 GPa, and aged them: it put a vacancy (neutral, and +2) or a proton at each O, or a hydride beside each metal atom, relaxed, undid that and relaxed again, and kept any form that was over 0.04 eV lower with no O–O or metal–metal bond. A wider search can still find lower ones. A sputtered or ALD film isn't made so, and its structure may differ.", "known_errors": "An initial-state shift can have the wrong sign beside a defect: in our first 450 or so defects, r²SCAN's hole added 0.4 to 1.0 eV at a hydroxyl, and took 0.3 to 1.0 eV from a metal with trapped electrons, 0.2 ± 0.1 from a hydride's metal and 0.1 ± 0.2 from an O beside a vacancy. Beside a charged defect that was alone, with no free carriers, the shifts would be roughly 0.2 eV higher for each positive charge and lower for each negative one, which can be 100% of them, and that isn't added. The few drawn atoms leave the zero of the shifts with a hole unsure by about 0.04 eV, or 8% of a shift of 0.5 eV. In five defects' cells, a cutoff of 600 eV or four k-points moved r²SCAN's shifts by at most 0.01 eV, or 2% of their mean size. Between gases, such shifts were within about 5% of those of PySCF with all electrons, though each metal had only two or three gases. No larger cell was tried, and no second code has repeated a film.", "lab_check": "Against hydroxyls' measured O 1s shifts in eight crystalline hydroxides and oxyhydroxides, r²SCAN's were 14% (0.16 eV) off on average, mostly too small, which passes our bar of 25%. LAK's and HSE06's were 12% off. In amorphous InGaZnO₄, ZnGa₂O₄ and ZnAl₂O₄, seven separations of O 1s from a metal's line, less the same in that metal's own oxide, were 92% (0.23 eV) off in r²SCAN, which misses that bar, though the sources themselves scatter by 0.1 to 0.3 eV. The shifts of metal–metal bonds in GaSe and InSe had the right sign and were 33% too small, but are too few for a test. No shift at a vacancy or a hydride was checked.", "series": "XPS shifts: pairs of H in oxygen vacancies in amorphous In–Ga–Zn oxide (In:Ga:Zn = 2:1:3)", "cell": {"name": "cell 3, site 135", "atoms_with_no_defect": "In24 Ga12 Zn36 O90", "side_Å": 12.69, "film's_density_g/cm³": 6.06}, "charge": "+2", "hydrogen_is": "one H on metal and a hydroxyl", "metals_about_the_vacant_site_in_the_perfect_film": "In4", "atoms_within_4_Å_of_the_defect_or_described_below,_by_their_numbers_in_this_cell,_xyz_in_Å": "the vacant site: -0.39 -0.21 0.40; H 161: 0.00 0.00 0.00; H 162: 1.93 0.37 -1.38; O 102: 2.25 -0.43 -1.82; In 6: -0.63 -0.33 -1.75; In 2: 1.36 0.85 1.33; O 109: 1.62 2.27 -0.38; Zn 46: 4.14 -0.30 -1.37; O 83: -2.77 -0.42 0.45; Zn 64: 2.20 0.22 -3.80; In 14: -1.82 -1.73 1.76; O 145: 0.39 0.86 -3.28; O 88: 2.12 -1.11 1.14; O 87: -1.42 1.75 -1.47; O 155: 0.00 -2.34 -1.39; O 117: 4.44 1.60 -1.76; O 101: -0.19 2.28 1.73; Zn 47: 3.60 2.37 -0.21; In 18: 0.41 2.71 -2.07; Zn 71: 1.54 -2.42 -0.12; In 20: -1.74 2.54 0.40; O 139: -0.19 -2.52 2.73; O 97: 2.21 3.26 -3.02; O 136: -2.19 -0.16 3.21; Zn 38: -0.91 1.38 3.30; O 144: 0.83 0.45 3.46; Zn 39: 1.25 -2.58 -2.95; O 75: 3.39 1.45 1.60; Zn 56: -3.58 -0.51 -1.31; O 111: 1.70 -1.58 -4.50; O 135: 4.99 -0.52 0.47; Zn 63: -3.67 0.58 1.89; O 77: -2.29 -0.94 -2.82; O 138: 3.60 1.21 -4.65; O 73: -1.90 -3.68 0.78; O 84: 4.98 -1.88 -2.02; Zn 54: -1.39 -3.72 -1.08; O 133: 2.39 -3.53 -1.68", "about_this_form": ["The perfect film here is a lower form of the cell, to which the search for this defect led, though the drawn atoms are the first form's.", "The film doesn't go back once this defect is undone, so its changes include a lasting rearrangement."], "atoms": [{"line": "O 1s of atom 102", "is": "a hydroxyl's O", "neighbours_(and_how_many_O_each_metal_has)": "Zn at 1.94 Å (4 O), Zn at 2.08 Å (4 O); H at 0.971 Å", "from_the_defect_Å": 0.97, "in_the_perfect_film": "Zn at 1.92 Å (4 O), Zn at 2.04 Å (4 O), Zn at 2.07 Å (4 O), In at 2.38 Å (6 O)", "moved_from_there_Å": 0.27, "initial-state_shift_in_r²SCAN_eV": 0.55, "of_which_the_change_from_the_perfect_film_eV": 1.08, "shift_with_the_hole_eV": {"r²SCAN": 1.19, "LAK": 1.34, "HSE06": 1.16}}, {"line": "In 3d of atom 6", "is": "the nearest metal to an H on metal", "neighbours": "O at 2.07, 2.14, 2.19 and 2.24 Å; H at 1.89 Å; nearest metal Zn at 2.99 Å", "from_the_defect_Å": 1.89, "in_the_perfect_film": "O at 2.13, 2.16, 2.18, 2.22, 2.33 and 2.38 Å; nearest metal Zn at 3.04 Å", "moved_from_there_Å": 0.33, "initial-state_shift_in_r²SCAN_eV": 0.39, "of_which_the_change_from_the_perfect_film_eV": 0.34, "shift_with_the_hole_eV": {"r²SCAN": 0.13, "LAK": 0.14, "HSE06": 0.14}}], "other_atoms_within_4_Å": {"columns": "the atom (and its neighbours), its distance from the defect in Å, its initial-state shift in r²SCAN, and the change in that from the perfect film, in eV", "rows": ["In 2 (5 O and 1 H, was 6 O) 2.09 0.10 0.36", "O 109 (In2Zn2) 2.17 0.04 0.32", "Zn 46 (4 O) 2.31 -0.04 0.04", "O 83 (InZn2, was In2Zn2) 2.39 0.07 0.13", "Zn 64 (4 O) 2.44 0.02 0.15", "In 14 (5 O, was 6 O) 2.49 0.06 0.22", "O 145 (In2Zn2) 2.50 0.16 0.36", "O 88 (InGaZn, was In2GaZn) 2.65 0.00 0.04", "O 87 (In3Zn) 2.69 0.63 0.44", "O 155 (InZn3) 2.72 0.21 0.44", "O 117 (In2Zn2) 2.82 -0.06 -0.03", "O 101 (In2Zn2) 2.84 -0.04 0.24", "Zn 47 (4 O) 2.86 0.07 0.02", "In 18 (6 O) 2.87 0.11 0.35", "Zn 71 (4 O) 2.87 0.06 0.05", "In 20 (4 O, was 5 O) 3.06 0.50 0.62", "O 139 (In2Zn) 3.29 -0.33 0.12", "O 97 (In2Zn2) 3.34 -0.05 0.04", "O 136 (In2Zn2, was In2Zn) 3.34 0.33 0.55", "Zn 38 (4 O) 3.35 0.07 0.07", "O 144 (In2Zn2) 3.37 0.00 0.13", "Zn 39 (4 O) 3.42 0.51 0.38", "O 75 (In3Zn) 3.49 -0.30 -0.11", "Zn 56 (4 O) 3.63 -0.37 0.12", "O 111 (Zn4) 3.68 0.14 0.12", "O 135 (InGaZn2) 3.69 0.02 -0.02", "Zn 63 (4 O) 3.69 0.05 0.09", "O 77 (In2Zn) 3.75 -0.31 0.20", "O 138 (InZn2) 3.77 -0.16 -0.03", "O 73 (InZn3) 3.80 0.06 0.10", "O 84 (InGaZn2) 3.85 -0.41 0.04", "Zn 54 (4 O) 3.93 -0.37 0.21", "O 133 (In2Zn2) 3.94 0.15 0.21"]}, "initial-state_shifts_in_r²SCAN_of_the_cell's_88_O_other_than_a_hydroxyl's": {"mean_change_from_the_perfect_film_of_the_20_within_4_Å_eV": 0.16, "greatest_eV": {"here": 0.86, "at_the_same_sites_in_the_perfect_film": 0.84}, "number_over_+0.8_eV": {"here": 1, "at_the_same_sites_in_the_perfect_film": 1}}, "rough_addition_to_the_shifts_beside_the_defect_if_it_were_alone,_with_no_background_or_free_carriers,_as_a_point_charge_in_the_film's_calculated_static_permittivity_eV": 0.37, "mean_seconds_for_one_hole_on_16_vCPUs,_with_the_last_two_starting_from_r²SCAN's_orbitals": {"the start in PBEsol": 240, "r²SCAN": 356, "LAK": 412, "HSE06": 2345}, "run_times": ["r²SCAN ground state, with core levels and field gradients, in VASP, 2 runs (162 to 163 atoms): 564 to 847 s each on 16 vCPUs (Intel Xeon).", "single points with a core hole in r²SCAN, then LAK, then HSE06, in VASP, 2 runs (163 atoms): 3,075 to 3,634 s each on 16 vCPUs (AMD EPYC, Intel Xeon).", "LAK ground state, with core levels and field gradients, in VASP (163 atoms): 561 s on 16 vCPUs (Intel Xeon).", "HSE06 ground state, with core levels and field gradients, in VASP (163 atoms): 3,460 s on 16 vCPUs (AMD EPYC)."]}